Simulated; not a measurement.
{"formula": "Li7AuN2", "space_group": "Cmmm", "property": "spin–orbit splittings at the band edges", "method": {"name": "r²SCAN with spin–orbit coupling", "program": "dft", "known_error": "In our tests on 11 semiconductors with no atom heavier than tellurium, r²SCAN's split-off energies were typically 5% under the measured ones (in Carrier and Wei, arXiv:cond-mat/0403409), while its gaps are usually too narrow, and its spin splittings have had only one test against measurement (Sakano et al., arXiv:1205.3005)."}, "notes": ["The bands, and so the gap, were made self-consistent with spin–orbit coupling, with no atom moved.", "The crystal has an inversion, which with time reversal keeps every level twofold, so no band's spins are split.", "Coordinates of k are in the reciprocal axes of the conventional cell.", "The remaining notes are on the crystal's structure and ground state.", "The ground state's two gaps alone don't show whether spin–orbit coupling has inverted the bands."], "caution": "Some of these results are doubtful; see the notes after them.", "structure": {"cell": {"a": 6.382, "b": 10.412, "c": 3.836}, "sites": [["Li", "2a", 0, 0, 0], ["Li", "4j", 0, 0.1914, 0.5], ["Li", "8p", 0.1908, 0.3449, 0], ["Au", "2c", 0.5, 0, 0.5], ["N", "4i", 0, 0.188, 0]], "relaxed_in": "r²SCAN", "starting_structure": "a calculated one from the Alexandria database"}, "values": {"r²SCAN_gap_without_the_coupling_eV": 0.26, "r²SCAN_gap_with_the_coupling_eV": 0.18, "valence_top_at": "zone-boundary point k = (0, 0, 0.5)", "conduction_bottom_at": "zone-boundary point k = (0, 0, 0.5)", "valence_spin_splitting_meV": 0, "valence_spin_splitting_coefficient_α_eV_Å": 0, "conduction_spin_splitting_meV": 0, "conduction_spin_splitting_coefficient_α_eV_Å": 0}, "ground_state": {"method": "r²SCAN", "program": "dft", "energy_above_hull_meV_per_atom": 15, "magnetic_order": "none"}, "notes_on_the_results": {"notes": ["In so narrow a gap the coupling may have inverted the bands, which this calculation doesn't check.", "Without the coupling, neither edge is a threefold level that lies clear of the other bands, so no split-off energy is given.", "The remaining notes are on the crystal's structure and ground state.", "In r²SCAN, a gap as narrow as this crystal's is often half the real one, or less."]}, "run_times": {"this_property": ["r²SCAN+SOC single point with band energies (10 atoms, 120 k-points, with a search for the band edges over many further k-points): 9 s on 16 vCPUs (Intel Xeon)."]}}